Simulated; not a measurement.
{"formula": "SmScO3", "space_group": "Pnma", "property": "the elastic constants, and the bulk, shear and Young's moduli, in a hybrid", "method": {"name": "small strains in a hybrid, starting from the crystal as relaxed in PBE0", "program": "dft", "run_in": "PBE0", "as_run": ["The DFT code strained the relaxed crystal in PBE0. Its stresses are corrected for a coarse k-mesh by runs of r²SCAN."], "in_general": "The crystal is strained slightly along each independent direction, in the hybrid that relaxed it and its own magnetic order. Each cell's atoms are relaxed on a coarse k-mesh, and r²SCAN's change of stress on a fine one corrects for that, except in a magnetic or correlated insulator, or where a strain nearly closes r²SCAN's gap. The moduli are Hill's means at 0 K. The DFT code relaxes the crystal and each strained cell's atoms, and gives the stresses. Our own scripts combine them and fit the constants.", "caveats": ["Our PAW files hold the 4f electrons of Sm in the core, as those of a trivalent ion, so its 4f moments and levels are left out unless a method treats that shell by name."]}, "notes": ["The DFT code strained the relaxed crystal in PBE0. Its stresses are corrected for a coarse k-mesh by runs of r²SCAN."], "structure": {"cell": {"a": 5.761, "b": 7.965, "c": 5.509}, "sites": [["Sm", "4c", 0.0592, 0.25, 0.4823], ["Sc", "4a", 0, 0, 0], ["O", "4c", 0.4533, 0.25, 0.6168], ["O", "8d", 0.1979, 0.5616, 0.6963]], "relaxed_in": "PBE0", "starting_structure": "a measured one from the Crystallography Open Database"}, "values": {"bulk_modulus_in_GPa": 177, "shear_modulus_in_GPa": 91, "Young's_modulus_in_GPa": 232}, "notes_on_the_results": {"notes": ["Elastic constants in GPa (atoms relaxed under strains of about 1%, x along a and y in the plane of a and b): C₁₁ = 319, C₁₂ = 121, C₁₃ = 130, C₂₂ = 253, C₂₃ = 115, C₃₃ = 304, C₄₄ = 89.5, C₅₅ = 87.1, C₆₆ = 110.", "A polycrystal, by Hill's mean: bulk modulus 177 GPa, shear modulus 90.6 GPa, Young's modulus 232 GPa, Poisson's ratio 0.28.", "Held at the hybrid's lattice and not its own, and with its atoms relaxed, r²SCAN gives a bulk modulus of 180 GPa and a shear modulus of 89.9 GPa."]}, "run_times": {"this_calculation": ["r²SCAN relaxation in a fixed cell for the elastic constants, 7 runs (20 atoms, 72 k-points, 4 steps): 7 to 10 s each on 16 vCPUs (AMD EPYC), summing to 63 s.", "PBE0 relaxation in a fixed cell for the elastic constants, 6 runs (20 atoms, 18 k-points): from 70 s to 6.1 min (both of those: 3 steps) on 16 vCPUs, summing to 18 min.", "r²SCAN single point for the elastic constants, 12 runs (20 atoms): from 5 s (18 k-points) to 14 s (72 k-points) on 4 vCPUs (AMD EPYC), summing to 1.9 min.", "Together these used 5.2 vCPU-hours."]}}